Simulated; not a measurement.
{"formula": "MgTi4S8", "space_group": "C2/m", "property": "band gap", "method": {"name": "HSE06, without phonons or spin–orbit coupling", "program": "dft", "known_error": "In our tests HSE06 closed several narrow gaps, of up to 0.3 eV, and an optical one of 0.75 eV. A zero can also be false where the real crystal has a lower symmetry."}, "notes": ["The calculation keeps the crystal's symmetry, so it could miss a gap that needs orbitals or charges to order, or atoms to pair."], "caution": "The crystal's structure or ground state is in some doubt; see the notes after the results.", "values": {"band_gap_eV": 0.0}, "structure": {"cell": {"a": 11.857, "b": 6.86, "c": 8.494, "beta": 133.52}, "sites": [["Mg", "2a", 0, 0, 0], ["Ti", "4h", 0, 0.2591, 0.5], ["Ti", "4i", 0.2607, 0, 0.515], ["S", "4i", 0.0261, 0, 0.7237], ["S", "4i", 0.4647, 0, 0.2629], ["S", "8j", 0.2173, 0.247, 0.2649]], "relaxed_in": "r²SCAN", "starting_structure": "a calculated one from the Alexandria database"}, "ground_state": {"method": "r²SCAN", "program": "dft", "energy_above_hull_meV_per_atom": 2, "band_gap_eV": 0.0, "magnetic_order": "none"}, "notes_on_the_results": {"notes": ["The remaining notes are on the crystal's structure and ground state.", "Learned potentials relaxed some other structures of this formula and put them higher, and DFT didn't calculate them, so one may still be lower."]}, "run_times": {"this_property": ["HSE06 single point with band energies (13 atoms, 4×4×4 k-mesh, bands at 5 k-points): 2.5 min on 16 vCPUs (AMD EPYC).", "HSE06 single point (13 atoms, 4×4×4 k-mesh): 26 s on 16 vCPUs (AMD EPYC).", "Together these used 47 vCPU-minutes."]}}